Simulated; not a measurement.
{"material": "I4₁md NbAs(001) on P4/mmm TiAl(101)", "family": "joints between two conductors", "design": {"substrate": "TiAl", "film": "NbAs", "fit": 1}, "method": "One abrupt interface between two stoichiometric slabs in vacuum, at 0 K, with the film strained to the substrate. Indices are on the axes of each space group's standard setting. Each crystal was relaxed beforehand in r²SCAN+rVV10 in VASP. The learned potential PET-MAD ranked its faces and endings, and with D3 chose the arrangement, and but for magnetic metals and some other magnets set the film's thinning and inner displacements and each slab's far face, which DFT holds as they are. On earlier builds of our DFT code (PAW, 480 eV, dipole correction), r²SCAN+rVV10 first relaxed up to 6 Å on each side of the interface, and the same atoms of each slab alone, for up to three pairs of endings. The reported pair is the one that then had the highest work of separation less the cost of its two cuts, which is the potential's less what the bare slabs gain in DFT. The (001) of NbAs is cut with its metal outermost. Wherever its bare slab's outer plane isn't yet wholly of As, the method starts that slab again with its outer bilayer slid and turned over, so that each Nb lies over an atom of As in the next bilayer, and each As over one of Nb. The film is then joined to the substrate again. PET-MAD, with D3, tries 48 placings of the two relaxed slabs as rigid bodies, and r²SCAN+rVV10 relaxes the best. That cell ends 0.37 J/m² below the first, so it's reported, and its positions from the learned potential are that placing's. In the reported joined cell, NbAs's outer plane is wholly of As. The other bare slab is the search's own, and may not be its lowest.", "check_against_measurements": {"summary": "The works were compared with published values for 30 pairs. The 6 pairs of solid elements, whose values rest on estimated surface energies, were 0.27 J/m² off (root mean square), but the 24 of a metal on a carbide, nitride or boride, mostly measured as liquid drops and then raised by 28% (the median by which the solid metals' calculated surface energies exceed their liquids' measured surface tensions), were 1.3 J/m² too high on average, and their differences hardly beat predicting none (1.15 against 1.26 J/m²). The work functions of 41 faces, nearly all of elements, were 0.31 eV off, and 0.11 eV too low on average. Works between other compounds, and the distance, are unchecked. About a fifth of the library was added after this comparison: most of its magnets, ordered alloys and semimetals, every crystal of over 24 atoms, and those with Pr, Nd or a noble gas.", "properties": {"work of separation": {"bar": "missed, with an error in a change of 1.18 J/m², against a bar of 0.45 and 1.44 for predicting no change", "least_change_taken_as_resolved": "1.45 J/m²"}, "contact potential": {"bar": "missed, with an error in a change of 0.41 eV, against a bar of 0.30 and 0.82 for predicting no change", "least_change_taken_as_resolved": "0.45 eV"}}}, "warnings": ["Nothing tests how far the two crystals would react in time, or whether this interface could be grown. Other faces, endings or oxygen contents can give very different values."], "caution": "Some of these results are doubtful; see the notes after them.", "substrate": {"formula": "TiAl", "space_group": "P4/mmm", "lattice_lengths_A": [2.806, 2.806, 4.061], "face": "(101)", "cells_in_the_ending": 1, "outer_planes_before_relaxing": "TiAl, TiAl at 2.3 Å", "on_the_relaxed_bare_face": "each element's outermost atom lies at a depth of 0.0 Å for Al and 0.1 Å for Ti", "bare_work_function_eV": 4.4}, "film": {"formula": "NbAs", "space_group": "I4_1md", "lattice_lengths_A": [3.454, 3.454, 11.718], "face": "(001)", "cells_in_the_ending": 1, "outer_planes_before_relaxing": "Nb, As at 1.0 Å, Nb at 2.9 Å", "on_the_relaxed_bare_face": "each element's outermost atom lies at a depth of 0.0 Å for As and 1.0 Å for Nb", "note": "The lattice lengths are the unstrained crystal's, and the bare levels the strained film's.", "bare_work_function_eV": 4.44}, "fit": "6 cells of NbAs(001) on 5 of TiAl(101), with [210] along [12-1], in 69.3 Å² and 98 atoms; the film is strained by +0.0% and −3.2% in the plane and +1.9% along its normal", "values": {"work_of_separation_J_per_m2": 2.47, "shortest_distance_across_A": 2.49, "contact_potential_eV": 0.04}, "standard_errors": {}, "definitions": {"work_of_separation_J_per_m2": "The energy to part the interface into two relaxed slabs, with the film still strained.", "shortest_distance_across_A": "The shortest distance between an atom of the substrate and one of the film.", "contact_potential_eV": "The film's work function less the substrate's, on the bare faces that join."}, "search": ["the learned potential PET-MAD, with D3's dispersion, relaxed 32 placings, and has a work of separation of 4.40 J/m² for the first joined cell, against its own bare slabs", "TiAl ends, before relaxing and in one cell of its face, in TiAl, TiAl at 2.3 Å", "NbAs ends, before relaxing and in one cell of its face, in Nb, As at 1.0 Å, Nb at 2.9 Å", "TiAl's (101) is (111) on the fcc-like axes that are often used for it"], "other_endings": [], "bonding": "shortest distance across 2.49 Å (As–Ti, the film's atom first); contacts within 1.17 times their covalent radii and 0.7 Å of both atoms' shortest: As–Ti 14.4 per nm² at 2.49–3.09 Å, As–Al 8.7 per nm² at 2.53–2.68 Å", "structure": {"cell_A": [[-5.612, 4.936, 0.0], [-8.419, -4.936, 0.0], [0.0, 0.0, 34.56]], "symbols": "Ti Al Ti Al Ti Al Ti Al Ti Al Ti Al Ti Al Ti Al Ti Al Ti Al Ti Al Ti Al Ti Al Ti Al Ti Al Ti Al Ti Al Ti Al Ti Al Ti Al Ti Al Ti Al Ti Al Ti Al Ti Al As Nb As Nb As Nb As Nb As Nb As Nb As Nb As Nb As Nb As Nb As Nb As Nb As Nb As Nb As Nb As Nb As Nb As Nb As Nb As Nb As Nb As Nb As Nb As Nb", "substrate_atoms": 50, "positions_from_the_learned_potential_A": [[-5.61, -1.43, 6.82], [-9.82, 1.05, 6.7], [-11.23, 0.16, 9.1], [-4.21, -2.31, 9.08], [-5.61, -3.19, 11.39], [-4.21, -0.72, 11.39], [-5.61, -1.61, 13.69], [-9.82, 0.87, 13.71], [-11.22, -0.02, 15.94], [-9.82, 2.42, 16.07], [-2.81, -1.43, 6.82], [-7.02, 1.05, 6.7], [-8.42, 0.16, 9.1], [-7.01, 2.63, 9.08], [-8.42, 1.75, 11.39], [-1.4, -0.72, 11.39], [-2.8, -1.61, 13.69], [-7.01, 0.87, 13.71], [-8.41, -0.02, 15.94], [-7.01, 2.42, 16.07], [-5.61, 3.51, 6.82], [-4.21, 1.05, 6.7], [-5.61, 0.16, 9.1], [-4.21, 2.63, 9.08], [-5.61, 1.75, 11.39], [-12.63, -0.72, 11.39], [-5.61, 3.33, 13.69], [-4.21, 0.87, 13.71], [-5.61, -0.02, 15.94], [-4.2, 2.42, 16.07], [-11.23, -1.43, 6.82], [-1.4, 1.05, 6.7], [-2.81, 0.16, 9.1], [-9.82, -2.31, 9.08], [-2.81, 1.75, 11.39], [-9.82, -0.72, 11.39], [-11.22, -1.61, 13.69], [-1.4, 0.87, 13.71], [-2.8, -0.02, 15.94], [-9.82, -2.51, 16.07], [-8.42, -1.43, 6.82], [-7.02, -3.88, 6.7], [-8.42, -4.78, 9.1], [-7.01, -2.31, 9.08], [-8.42, -3.19, 11.39], [-7.02, -0.72, 11.39], [-8.41, -1.61, 13.69], [-7.01, -4.07, 13.71], [-5.61, 4.91, 15.94], [-7.01, -2.51, 16.07], [-3.9, -0.62, 27.86], [-1.79, 0.62, 26.89], [-3.43, 1.03, 24.89], [-2.26, -1.02, 23.88], [-1.79, 0.62, 21.94], [-3.89, -0.61, 20.95], [-11.38, -2.26, 18.13], [-12.55, -0.2, 19.17], [-7.17, 0.21, 27.86], [-5.06, 1.44, 26.89], [-6.7, 1.86, 24.89], [-5.53, -0.2, 23.88], [-5.06, 1.45, 21.94], [-7.17, 0.21, 20.95], [-10.44, 1.03, 18.13], [-1.79, 0.62, 19.17], [-10.44, 1.03, 27.86], [-8.34, 2.26, 26.89], [-4.36, -2.26, 24.89], [-8.8, 0.62, 23.88], [-8.34, 2.27, 21.94], [-10.44, 1.03, 20.95], [-8.1, -3.08, 18.13], [-5.06, 1.45, 19.17], [-8.1, -3.09, 27.86], [-6.0, -1.85, 26.89], [-7.64, -1.44, 24.89], [-6.47, -3.49, 23.88], [-6.0, -1.85, 21.94], [-8.1, -3.08, 20.95], [-6.23, 3.5, 18.13], [-8.34, 2.27, 19.17], [-11.38, -2.26, 27.86], [-9.27, -1.03, 26.89], [-10.91, -0.61, 24.89], [-9.74, -2.67, 23.88], [-9.27, -1.02, 21.94], [-11.38, -2.26, 20.95], [-3.89, -0.61, 18.13], [-9.27, -1.02, 19.17], [-6.23, 3.5, 27.86], [-12.55, -0.21, 26.89], [-8.57, -4.73, 24.89], [-4.6, 3.09, 23.88], [-12.55, -0.2, 21.94], [-6.23, 3.5, 20.95], [-7.17, 0.21, 18.13], [-6.0, -1.84, 19.17]], "relaxed_positions_A": [[-5.61, -1.43, 6.82], [-9.82, 1.05, 6.7], [-11.23, 0.16, 9.1], [-4.21, -2.31, 9.08], [-5.61, -3.19, 11.39], [-4.21, -0.72, 11.39], [-5.6, -1.58, 13.66], [-9.85, 0.84, 13.7], [-11.26, -0.21, 16.07], [-9.81, 2.49, 15.9], [-2.81, -1.43, 6.82], [-7.02, 1.05, 6.7], [-8.42, 0.16, 9.1], [-7.01, 2.63, 9.08], [-8.42, 1.75, 11.39], [-1.4, -0.72, 11.39], [-2.8, -1.64, 13.68], [-7.02, 0.84, 13.71], [-8.54, 0.06, 16.01], [-7.04, 2.38, 15.9], [-5.61, 3.51, 6.82], [-4.21, 1.05, 6.7], [-5.61, 0.16, 9.1], [-4.21, 2.63, 9.08], [-5.61, 1.75, 11.39], [-12.63, -0.72, 11.39], [-5.62, 3.34, 13.72], [-4.2, 0.84, 13.71], [-5.63, -0.04, 16.05], [-4.33, 2.35, 15.92], [-11.23, -1.43, 6.82], [-1.4, 1.05, 6.7], [-2.81, 0.16, 9.1], [-9.82, -2.31, 9.08], [-2.81, 1.75, 11.39], [-9.82, -0.72, 11.39], [-11.23, -1.66, 13.71], [-1.38, 0.85, 13.7], [-2.66, -0.08, 15.99], [-9.79, -2.49, 16.0], [-8.42, -1.43, 6.82], [-7.02, -3.88, 6.7], [-8.42, -4.78, 9.1], [-7.01, -2.31, 9.08], [-8.42, -3.19, 11.39], [-7.02, -0.72, 11.39], [-8.41, -1.62, 13.73], [-6.99, -4.08, 13.72], [-5.57, 5.06, 16.09], [-6.9, -2.45, 15.91], [-3.96, -0.52, 27.76], [-1.85, 0.71, 26.79], [-3.49, 1.13, 24.79], [-2.32, -0.93, 23.78], [-1.86, 0.72, 21.84], [-3.96, -0.51, 20.86], [-11.46, -2.12, 18.04], [-12.62, -0.1, 19.07], [-7.23, 0.3, 27.76], [-5.12, 1.54, 26.79], [-6.76, 1.95, 24.79], [-5.59, -0.1, 23.78], [-5.13, 1.54, 21.83], [-7.23, 0.31, 20.87], [-10.5, 1.13, 18.04], [-1.88, 0.75, 19.01], [-10.51, 1.12, 27.76], [-8.4, 2.36, 26.79], [-4.42, -2.16, 24.79], [-8.87, 0.72, 23.78], [-8.4, 2.36, 21.83], [-10.5, 1.13, 20.87], [-8.14, -3.0, 18.05], [-5.13, 1.57, 19.02], [-8.17, -2.99, 27.76], [-6.06, -1.76, 26.79], [-7.7, -1.34, 24.79], [-6.53, -3.4, 23.78], [-6.06, -1.75, 21.83], [-8.17, -2.99, 20.88], [-6.32, 3.63, 18.05], [-8.4, 2.37, 18.98], [-11.44, -2.17, 27.76], [-9.33, -0.93, 26.79], [-10.97, -0.52, 24.79], [-9.8, -2.57, 23.78], [-9.33, -0.93, 21.84], [-11.44, -2.15, 20.88], [-4.01, -0.51, 18.06], [-9.34, -0.95, 19.02], [-6.3, 3.59, 27.76], [-12.61, -0.11, 26.79], [-8.63, -4.63, 24.79], [-4.66, 3.19, 23.78], [-12.61, -0.1, 21.85], [-6.31, 3.6, 20.87], [-7.21, 0.29, 18.1], [-6.07, -1.78, 19.04]], "largest_force_eV_per_A": 0.068}, "notes_on_the_results": {"warnings": ["The joined cell has rearranged, moving an atom of Nb in NbAs by 2.1 Å, and another search could end elsewhere.", "Alone, the slab of NbAs has rearranged, moving an atom of Nb by 2.1 Å, much as in the joined cell. Its bare levels are that slab's, and the work is measured against it.", "The new slab is one more start, and not a search of the face's reconstructions, and the second joined cell is one more placing. A lower joined cell would have a higher work, and could have another line-up and dipole. The comparison with measurements had each search's own bare slabs and joined cell, so it doesn't test a work that is found this way."]}, "run_times": ["structure search with the learned potential PET-MAD and D3 (98 atoms): 122 s on 16 vCPUs (AMD EPYC).", "r²SCAN+rVV10 relaxation of a slab in our DFT code, 3 runs (48 to 98 atoms): 39 to 96 s each on 16 vCPUs (AMD EPYC, Intel Xeon).", "r²SCAN+rVV10 single point of a slab in our DFT code, 3 runs (48 to 98 atoms): 20 to 149 s each on 16 vCPUs (AMD EPYC, Intel Xeon).", "r²SCAN+rVV10 single point of a slab in our DFT code, 2 runs (98 atoms): 118 to 136 s each on 16 vCPUs (AMD EPYC).", "r²SCAN+rVV10 single point of a slab in our DFT code, 3 runs (48 to 50 atoms): 38 to 54 s each on 8 vCPUs (AMD EPYC).", "r²SCAN+rVV10 relaxation of a slab in our DFT code, 2 runs (48 to 98 atoms): 47 to 286 s each on 8 vCPUs (AMD EPYC).", "search of a film's placings with the learned potential PET-MAD and D3 (98 atoms): 62 s on 16 vCPUs (AMD EPYC)."]}